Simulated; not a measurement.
{"formula": "Sc3ZrZn2", "space_group": "P4/mmm", "property": "optical response and colour of a metal", "method": {"name": "r²SCAN", "program": "dft", "known_error": "In our tests on 21 metals, its reflectance near 633 nm missed the measured one by 4 percentage points in the median, but by 19 to 28 in copper, TiN and AuAl₂, and in an earlier test by 38 in VN."}, "notes": ["The spectrum is that of independent particles, without local fields or spin–orbit coupling. The free electrons' damping isn't calculated, but taken as 0.1 eV. The transitions between bands are smeared by 0.1 eV, and their lifetimes, which would smooth peaks and dips, are left out.", "A reflectance is a flat surface's at normal incidence, and the colour is that of its mirror reflection in daylight. They and ε are means over polarisations. The film is free-standing and has that mean ε, and the sunlight is AM1.5G. The sphere is far smaller than the wavelength, and a value for a range is a mean over photon energy.", "The lowest plasmon is taken as the first energy at which ε₁ rises through zero with an ε₂ under 2, or under 5 if that zero is sharp. The strongest peak of energy loss can lie far higher. Over 8 eV ε₁ often grazes zero, so the plasmon can be many eV wide, and another zero could have counted. Its energy hasn't been tested against measurement."], "structure": {"cell": {"a": 3.266, "c": 11.452}, "sites": [["Sc", "1a", 0, 0, 0], ["Sc", "2g", 0, 0, 0.3024], ["Zr", "1d", 0.5, 0.5, 0.5], ["Zn", "2h", 0.5, 0.5, 0.1484]], "relaxed_in": "r²SCAN", "starting_structure": "a calculated one from the Alexandria database"}, "values": {"unscreened_plasma_energy_of_free_electrons_eV": 3.33, "least_unscreened_plasma_energy_over_polarisations_eV": 2.36, "polarisation_of_plasmon_and_onset": "across c", "lowest_plasmon_eV": 13.86, "interband_onset_eV": null, "reflectance_percent": {"450 nm": 47, "550 nm": 49, "633 nm": 49, "650 nm": 49}, "permittivity_at_633_nm": {"ε1": 0.91, "ε2": 17}, "interband_ε2": {"0.5 eV": 58, "0.75 eV": 31, "1 eV": 25, "1.25 eV": 20, "1.5 eV": 17, "2 eV": 17, "3 eV": 12, "5 eV": 5.3}, "colour_CIELAB": {"L*": 76, "a*": 0, "b*": 2, "C*": 2}, "sunlight_absorbed_by_an_opaque_piece_percent": 45, "daylight_through_a_10_nm_film_percent": 29, "width_of_hyperbolic_range_eV": 0.0, "absorption_of_a_small_sphere_in_water_um2_per_um3": {"400 to 700 nm": 18, "700 to 1350 nm": 7.4}, "mean_interband_ε2_from_800_to_2500_nm": 27}, "ground_state": {"method": "r²SCAN", "program": "dft", "energy_above_hull_meV_per_atom": 31, "magnetic_order": "none"}, "notes_on_the_results": {"notes": ["The free electrons' plasma energy is 3.33 eV (3.7 across c and 2.4 along c). The plasmon is given for light polarised across c, where the crystal conducts best. That polarisation's ε₁ first rises through zero at 1.77 eV, but with an ε₂ of 14 that is too damped to count as a plasmon. The lowest zero that is sharp, or has little loss, is the plasmon at 13.86 eV.", "Up to 8 eV, the mean ε₂ of the transitions between bands has a local peak of 6.8 at 5.8 eV. For light polarised across c, the ε₂ of the transitions between bands is already over 1 at 0.3 eV, the lowest energy that is looked at, so no onset is given. A clear window, in which it stays under 1 just above the plasmon, is looked for only where the plasmon lies under 5 eV.", "At 633 nm, depending on the polarisation, it reflects 47% across c and 55% along c, a contrast of 8 points.", "Between 0.5 and 5 eV, a small sphere of it in water absorbs with its most prominent peak at 4.96 eV, where its cross-section for each volume is 92 μm² per μm³ and ε is −1.7 + 4.9i for the polarisation that absorbs most. The sphere's plasmon needs ε₁ near −3.5 and a small ε₂.", "From 1.97 eV to 2.51 eV, ε₁ is negative for one polarisation and positive for another, and that is the widest of several such stretches. But to count as hyperbolic it has to be larger in size than ε₂ in both, and no such range is 0.05 eV wide. Within that stretch it comes nearest at 2.24 eV, where ε is 2.1 + 14i across c and −4.5 + 14i along c."]}, "run_times": {"this_property": ["r²SCAN single point with independent-particle optics (6 atoms, 484 k-points, 242-point k-mesh for the optics, 92 bands, k·p interpolation between the k-points): 54 s on 4 vCPUs (AMD EPYC)."]}}